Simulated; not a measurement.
{"formula": "LiCdSbF6", "space_group": "P312", "property": "band gap", "method": {"name": "HSE06, without phonons or spin–orbit coupling, but for the values that name the coupling", "program": "dft"}, "notes": ["HSE06's band edges were sought on its k-mesh, at points where the ground state's bands lie at or near their edges, and where its own levels pointed to a narrower gap. So a place that symmetry doesn't fix is usually taken from those bands, and is only rough.", "The change that spin–orbit coupling makes to the gap is from HSE06 made self-consistent with it.", "Coordinates of k are in the reciprocal axes of the conventional cell."], "values": {"band_gap_eV": 4.54, "gap_type": "indirect", "valence_top_at": "near k = (0.34, 0.33, 0.23)", "conduction_bottom_at": "A", "least_direct_gap_eV": 4.89, "least_direct_gap_at": "near k = (0.34, 0.33, 0.19)", "band_gap_with_spin_orbit_eV": 4.49, "least_direct_gap_with_spin_orbit_eV": 4.7}, "structure": {"cell": {"a": 5.395, "c": 4.898}, "sites": [["Li", "1a", 0, 0, 0], ["Cd", "1c", "1/3", "2/3", 0], ["Sb", "1f", "2/3", "1/3", 0.5], ["F", "6l", 0.3214, 0.0113, 0.7628]], "relaxed_in": "r²SCAN", "starting_structure": "a calculated one from the Alexandria database"}, "ground_state": {"method": "r²SCAN", "program": "dft", "energy_above_hull_meV_per_atom": 103, "band_gap_eV": 3.63, "band_gap_with_spin_orbit_eV": 3.58, "magnetic_order": "none"}, "notes_on_the_results": {"on_the_method": {"known_error": "In our tests on ten ionic halides to which it gave 4 to 6 eV, HSE06 was 1.1 to 2.6 eV narrower than the measured band gap."}}, "run_times": {"this_property": ["HSE06 single point with band energies, 2 runs (9 atoms): 22 s (4×4×4 k-mesh, bands at 3 k-points) and 29 s (36 k-points, bands at 2 k-points) on 16 vCPUs (Intel Xeon).", "HSE06+SOC single point with band energies (9 atoms, 36 k-points, bands at 2 k-points): 1.8 min on 16 vCPUs (Intel Xeon).", "Together these used 42 vCPU-minutes."]}}